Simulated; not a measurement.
{"subject": "A step of wet etching: the Si–O bond of Si(OH)₃–OAl(OH)₂(H₂O), attacked in water by HF, with 3 further water molecules", "context": "The cluster is a free molecule that stands for one site of a silicate of Al, with no lattice to hold it. A metal starts with at most four neighbours here, fewer than it has in many solids, and so may react far more easily than its film. Its levels include its uptake of water, which is taken to be fast, so they aren't like for like with a nonmetal's. It can take up only the case's own few waters, which it shares with any second metal, so it may still have too few. The etchant is met in dilute HF. Clusters and etchants are crossed systematically, so this needn't be a workable etch, and one step's rate isn't a film's etch rate.", "cluster_smiles": "[OH][Al]([OH])(<-[OH2])[O:2][Si:1](O)(O)O", "etchant_smiles": "[FH:3]", "numbered_atoms": "1 is the centre, 2 leaves it, and 3 or an atom like it attacks. Protons on N, O, S and halogens are free to move, so the names are of the starting forms.", "total_charge": 0, "method": {"search": "A learned potential (OrbMol-v2), with a correction for the solvent that we fitted to DFT, searched at random for the complexes, intermediates and saddles, with protons passing directly or by way of the other molecules. It kept only paths on which the named etchant breaks the named bond, though a water may bind the centre too, and which leave the cluster's other bonds whole. So an attack by another of the molecules, on another bond or on a capping group may be faster. It also left out structures with a further bridge to a metal, which can be much lower. Most of that search ran on a quicker network that we taught to copy the potential, which then refined the lowest. A second search tried more of the waters on each metal, and other ways of sharing them and their protons, at the minima and saddles of the likelier paths, and a third did so again at those that then seemed to decide the barrier. DFT converged those that seemed clearly lower, and ωB97M-V chose among them. B3LYP-D4 binds each of a metal's ligands about 10 kJ/mol more weakly than ωB97M-V. That, and its liking for H₃O⁺, were then allowed for in choosing those forms, the paths and the side wells. All structures are closed shells, so no path by way of radicals, or of the solid's own electrons and holes, was searched.", "structures_and_vibrations": "B3LYP-D4 in PySCF, in a C-PCM continuum of water with SMD's radii (but at least 2 Å for metals), then converged the lowest candidates, followed each saddle downhill to both its ends by relaxations in short steps, and gave the vibrations, by differences of its forces. Its basis is def2-SVP on H to F, and def2-TZVP on heavier atoms without the main groups' f functions, with diffuse functions on N, chalcogens and halogens. Every structure, vibration and energy here is from DFT or beyond. ", "energies": "Final energies are single points by PySCF, in the def2-TZVPD basis with density fitting, in SMD's continuum of water at 25 °C, with SMD18's radii for Br and I and at least 2 Å for each metal. Elements past Kr have def2's scalar-relativistic core potentials, and there is no other relativity, no spin–orbit coupling and no counterpoise correction. The second continuum is C-PCM, with 1.2 times the van der Waals radii (1.32 Å for H, and at least 2.4 Å for metals) and no surface tensions. The values in a vacuum are on the same structures. There most ions with two or more negative charges don't bind their last electrons, which only the basis holds in. CCSD(T) is a composite estimate of its basis limit in a vacuum, with ωB97M-V's solvation energy added: Hartree–Fock in quadruple zeta, MP2's correlation extrapolated from triple and quadruple zeta (both by PySCF), and Psi4's DLPNO-CCSD(T) less its local MP2 in triple zeta, with its normal cut-offs, but for a tight one on pairs and looser ones on triples. The bases are jun-cc-pV(n+d)Z for H, B to F and Al to Cl, cc-pwCVnZ for the d block, and aug-cc-pwCVnZ less its highest diffuse shell for the heavier p block, with core potentials from Cu on. The d block's outer cores and the heavier p block's d shells are correlated, and other cores are frozen. On 14 small reactions of ours, the local approximation was 0.014 eV (0.6% of their mean size) from canonical CCSD(T) on average, and at most 0.04 eV (3%), and bound every complex a little too weakly.", "charges_and_bond_orders": "Charges, Wiberg's bond orders (both in intrinsic atomic orbitals) and frontier levels are ωB97M-V's in SMD. Atoms are numbered by their lines in that point's own structure, and angles are in degrees.", "free_energies": "A free energy adds to each method's energy the zero-point and thermal terms of a rigid rotor and harmonic oscillator, with Grimme's free-rotor entropy for soft modes, at 1 mol/L. Each state is the lowest arrangement that was found for it, with no symmetry number or entropy of conformers, so values are for one bond. Changes of conformer and of hydrogen bonds, the moves of protons away from an intermediate's centre or within the reactants' and products' complexes, and a metal's uptake of water are all taken to be fast.", "barriers_and_rates": "The barrier is the largest rise in free energy along the path, from the separate reactants, their complex, or any intermediate that is reached before that rise's top. B3LYP-D4, with estimated thermal terms, judges which minima off the path are so reached. But where such a minimum seemed deep enough to raise the barrier, and its way in lay within about 30 kJ/mol of that top, ωB97M-V at 25 °C settles it for all methods. Every method's barrier is along the path that is lowest by ωB97M-V, which needn't be its own lowest. Rates are Eyring's, with no tunnelling or recrossing. The continuum is that of pure water at 25 °C at every temperature, which is a rough stand-in for a hot or concentrated bath, and its own entropy is counted in the energy. Bringing molecules together costs a gas's entropy here, so a barrier from the separate reactants probably grows too fast with temperature, by roughly 15 kJ/mol in 100 K, and these rates give no reliable activation energy."}, "known_errors": "These calculations missed their check against measurements, in every method. On 31 measured rates of molecules in water, ωB97M-V's barriers are 13 kJ/mol (17%) off on average, which is over a hundredfold in rate. It orders 49 of 53 clearly different pairs of molecules' rates rightly, but its differences are about as far off as the measured ones are large. Against 19 etch rates of Si, Ge and their compounds, each taken as one site's barrier, it's 27 kJ/mol (30%) off, and orders only 16 of 21 clear pairs rightly, so it doesn't predict selectivities. Its 22 activation energies are 30 kJ/mol (51%) too low on average. No molecule tested an oxidation, fluoride's attack on Si, or any bond of Si or Ge but Si–O, and nothing tested HfO₂, ZrO₂, a low-k film or any III–V compound but AlN. For Si–O bonds, ωB97M-V's barriers are 13 kJ/mol (19%) too high on average for four methylsiloxanes with H₃O⁺ and OH⁻, but 30 (30%) too low against six etch rates of silica. In our own tests, three new searches in place of the one, with an earlier and less thorough way of following them up, moved 102 barriers by 4 kJ/mol (6%) on average, 13 of them by over 10, and by at most 26. Converging and vibrating the structures again in a triple-zeta basis on every atom moved 21 smaller cases' barriers by 1.2 kJ/mol (1.4%) on average, and by at most 4. The forces leave out the grid's response. Adding it, on a finer grid, moved 34 structures' free energies by 0.3 kJ/mol on average (0.4% of a typical barrier), and by at most 3.", "separate_reactants": {"about": "The zero of every level is the cluster alone at 1 mol/L, and the etchant together with its waters at 1 mol/L, each in the continuum. Its metal has taken up no more water there, so the other levels include any that it then binds.", "cluster": {"centre": "Si6", "centre's_charge": 1.95, "centre's_neighbours": [{"atoms": "Si6–O5", "group": "O(Al), which leaves", "length_ang": 1.6, "bond_order": 0.81, "charge": -1.08, "hydrogen_bonds_accepted": 0}, {"atoms": "Si6–O7", "group": "OH", "length_ang": 1.637, "bond_order": 0.75, "charge": -0.91, "hydrogen_bonds_accepted": 0, "angle_from_the_leaving_atom": 115}, {"atoms": "Si6–O8", "group": "OH", "length_ang": 1.662, "bond_order": 0.68, "charge": -0.89, "hydrogen_bonds_accepted": 1, "angle_from_the_leaving_atom": 104}, {"atoms": "Si6–O9", "group": "OH", "length_ang": 1.637, "bond_order": 0.75, "charge": -0.91, "hydrogen_bonds_accepted": 0, "angle_from_the_leaving_atom": 114}], "highest_filled_eV": -10.998, "lowest_empty_eV": 0.437}, "etchant_with_its_waters": {"molecules": "HF + 3 H₂O", "highest_filled_eV": -11.694}}, "mechanism": "associative: the centre takes a new group, and the bond breaks afterwards", "lowest_path_found": [{"point": "the reactants' complex", "molecules": "AlSiH₇O₇ + HF + 3 H₂O", "free_energy_at_25_C_kJ_per_mol": {"ωB97M-V": -16.1, "PBE0-D3(BJ)": -25.6, "r²SCAN-D4": -26.2, "LC-ωPBE-D3(BJ)": -18.2, "ωB97M-V in C-PCM": -20.3}, "energy_without_thermal_terms_by_ωB97M-V_kJ_per_mol": -71.4, "centre": "Si6", "centre's_charge": 1.94, "centre's_neighbours": [{"atoms": "Si6–O5", "group": "O(Al), which leaves", "length_ang": 1.605, "bond_order": 0.79, "charge": -1.07, "hydrogen_bonds_accepted": 0}, {"atoms": "Si6–O7", "group": "OH", "length_ang": 1.639, "bond_order": 0.74, "charge": -0.94, "hydrogen_bonds_accepted": 0, "angle_from_the_leaving_atom": 111}, {"atoms": "Si6–O8", "group": "OH", "length_ang": 1.645, "bond_order": 0.73, "charge": -0.92, "hydrogen_bonds_accepted": 0, "angle_from_the_leaving_atom": 113}, {"atoms": "Si6–O9", "group": "OH", "length_ang": 1.644, "bond_order": 0.74, "charge": -0.94, "hydrogen_bonds_accepted": 0, "angle_from_the_leaving_atom": 111}]}, {"point": "saddle 1", "what": "Between the two ends of its descents, Si6–F10 forms.", "unstable_mode_per_cm": "140i", "that_mode_mostly_changes": ["Si6–F10"], "free_energy_at_25_C_kJ_per_mol": {"ωB97M-V": 22.2, "PBE0-D3(BJ)": 28.4, "r²SCAN-D4": 15.2, "LC-ωPBE-D3(BJ)": 27.6, "ωB97M-V in C-PCM": 21.5}, "energy_without_thermal_terms_by_ωB97M-V_kJ_per_mol": -65.2, "centre": "Si6", "centre's_charge": 1.89, "centre's_neighbours": [{"atoms": "Si6–O5", "group": "O(Al), which leaves", "length_ang": 1.614, "bond_order": 0.78, "charge": -1.08, "hydrogen_bonds_accepted": 0}, {"atoms": "Si6–O7", "group": "OH", "length_ang": 1.665, "bond_order": 0.72, "charge": -0.92, "hydrogen_bonds_accepted": 0, "angle_from_the_leaving_atom": 120}, {"atoms": "Si6–O8", "group": "OH", "length_ang": 1.684, "bond_order": 0.67, "charge": -0.89, "hydrogen_bonds_accepted": 1, "angle_from_the_leaving_atom": 118}, {"atoms": "Si6–O9", "group": "OH", "length_ang": 1.722, "bond_order": 0.59, "charge": -0.9, "hydrogen_bonds_accepted": 1, "angle_from_the_leaving_atom": 97}, {"atoms": "Si6–F10", "group": "F", "length_ang": 2.056, "bond_order": 0.28, "charge": -0.66, "hydrogen_bonds_accepted": 1, "angle_from_the_leaving_atom": 88}]}, {"point": "intermediate 1", "what": "an adduct", "molecules": "AlSiH₁₀O₈F + 2 H₂O", "free_energy_at_25_C_kJ_per_mol": {"ωB97M-V": 16.4, "PBE0-D3(BJ)": 22.5, "r²SCAN-D4": 9.4, "LC-ωPBE-D3(BJ)": 20.1, "ωB97M-V in C-PCM": 17.1}, "energy_without_thermal_terms_by_ωB97M-V_kJ_per_mol": -67.7, "centre": "Si6", "centre's_charge": 1.89, "centre's_neighbours": [{"atoms": "Si6–O5", "group": "O(Al), which leaves", "length_ang": 1.629, "bond_order": 0.75, "charge": -1.09, "hydrogen_bonds_accepted": 0}, {"atoms": "Si6–O7", "group": "OH", "length_ang": 1.702, "bond_order": 0.64, "charge": -0.89, "hydrogen_bonds_accepted": 1, "angle_from_the_leaving_atom": 120}, {"atoms": "Si6–O8", "group": "OH", "length_ang": 1.679, "bond_order": 0.7, "charge": -0.92, "hydrogen_bonds_accepted": 0, "angle_from_the_leaving_atom": 121}, {"atoms": "Si6–O9", "group": "OH", "length_ang": 1.77, "bond_order": 0.53, "charge": -0.89, "hydrogen_bonds_accepted": 1, "angle_from_the_leaving_atom": 93}, {"atoms": "Si6–F10", "group": "F", "length_ang": 1.822, "bond_order": 0.41, "charge": -0.64, "hydrogen_bonds_accepted": 1, "angle_from_the_leaving_atom": 91}]}, {"point": "saddle 2", "what": "Between the two ends of its descents, H17 moves from O4 to O11 and H23 moves from O11 to O9.", "unstable_mode_per_cm": "562i", "that_mode_mostly_changes": ["O4–H17", "O11–H17"], "free_energy_at_25_C_kJ_per_mol": {"ωB97M-V": 26.6, "PBE0-D3(BJ)": 21.2, "r²SCAN-D4": 10.2, "LC-ωPBE-D3(BJ)": 25.6, "ωB97M-V in C-PCM": 32.3}, "energy_without_thermal_terms_by_ωB97M-V_kJ_per_mol": -43.2, "centre": "Si6", "centre's_charge": 1.9, "centre's_neighbours": [{"atoms": "Si6–O5", "group": "O(Al), which leaves", "length_ang": 1.631, "bond_order": 0.74, "charge": -1.08, "hydrogen_bonds_accepted": 0}, {"atoms": "Si6–O7", "group": "OH", "length_ang": 1.7, "bond_order": 0.65, "charge": -0.89, "hydrogen_bonds_accepted": 1, "angle_from_the_leaving_atom": 120}, {"atoms": "Si6–O8", "group": "OH", "length_ang": 1.677, "bond_order": 0.71, "charge": -0.92, "hydrogen_bonds_accepted": 0, "angle_from_the_leaving_atom": 121}, {"atoms": "Si6–O9", "group": "OH", "length_ang": 1.777, "bond_order": 0.52, "charge": -0.86, "hydrogen_bonds_accepted": 1, "angle_from_the_leaving_atom": 93}, {"atoms": "Si6–F10", "group": "F", "length_ang": 1.813, "bond_order": 0.42, "charge": -0.64, "hydrogen_bonds_accepted": 1, "angle_from_the_leaving_atom": 91}], "other_changing_bonds": [{"atoms": "O4–H17", "length_ang": 1.243, "bond_order": 0.38}, {"atoms": "O9–H23", "length_ang": 1.453, "bond_order": 0.23}, {"atoms": "O11–H17", "length_ang": 1.174, "bond_order": 0.45}, {"atoms": "O11–H23", "length_ang": 1.055, "bond_order": 0.6}]}, {"point": "intermediate 2", "what": "an adduct", "molecules": "AlSiH₈O₇F + 3 H₂O", "free_energy_at_25_C_kJ_per_mol": {"ωB97M-V": 10.1, "PBE0-D3(BJ)": 11.8, "r²SCAN-D4": 4.1, "LC-ωPBE-D3(BJ)": 15.5, "ωB97M-V in C-PCM": 9.2}, "energy_without_thermal_terms_by_ωB97M-V_kJ_per_mol": -70.4, "centre": "Si6", "centre's_charge": 1.92, "centre's_neighbours": [{"atoms": "Si6–O5", "group": "O(Al), which leaves", "length_ang": 1.61, "bond_order": 0.78, "charge": -1.07, "hydrogen_bonds_accepted": 0}, {"atoms": "Si6–O7", "group": "OH", "length_ang": 1.679, "bond_order": 0.68, "charge": -0.89, "hydrogen_bonds_accepted": 1, "angle_from_the_leaving_atom": 120}, {"atoms": "Si6–O8", "group": "OH", "length_ang": 1.659, "bond_order": 0.73, "charge": -0.91, "hydrogen_bonds_accepted": 0, "angle_from_the_leaving_atom": 121}, {"atoms": "Si6–O9", "group": "OH₂", "length_ang": 1.97, "bond_order": 0.34, "charge": -0.7, "hydrogen_bonds_accepted": 0, "angle_from_the_leaving_atom": 88}, {"atoms": "Si6–F10", "group": "F", "length_ang": 1.727, "bond_order": 0.48, "charge": -0.62, "hydrogen_bonds_accepted": 1, "angle_from_the_leaving_atom": 96}]}, {"point": "saddle 3", "what": "Between the two ends of its descents, H22 moves from O11 to O5.", "unstable_mode_per_cm": "448i", "that_mode_mostly_changes": ["O5–H22", "O11–H22"], "free_energy_at_25_C_kJ_per_mol": {"ωB97M-V": 28.0, "PBE0-D3(BJ)": 23.4, "r²SCAN-D4": 11.9, "LC-ωPBE-D3(BJ)": 27.7, "ωB97M-V in C-PCM": 26.0}, "energy_without_thermal_terms_by_ωB97M-V_kJ_per_mol": -41.6, "centre": "Si6", "centre's_charge": 1.93, "centre's_neighbours": [{"atoms": "Si6–O5", "group": "O(Al), which leaves", "length_ang": 1.675, "bond_order": 0.65, "charge": -0.97, "hydrogen_bonds_accepted": 1}, {"atoms": "Si6–O7", "group": "OH₂", "length_ang": 1.9, "bond_order": 0.39, "charge": -0.72, "hydrogen_bonds_accepted": 0, "angle_from_the_leaving_atom": 91}, {"atoms": "Si6–O8", "group": "OH", "length_ang": 1.663, "bond_order": 0.72, "charge": -0.92, "hydrogen_bonds_accepted": 0, "angle_from_the_leaving_atom": 118}, {"atoms": "Si6–O9", "group": "OH", "length_ang": 1.662, "bond_order": 0.72, "charge": -0.92, "hydrogen_bonds_accepted": 0, "angle_from_the_leaving_atom": 118}, {"atoms": "Si6–F10", "group": "F", "length_ang": 1.703, "bond_order": 0.51, "charge": -0.64, "hydrogen_bonds_accepted": 0, "angle_from_the_leaving_atom": 92}], "other_changing_bonds": [{"atoms": "O5–H22", "length_ang": 1.265, "bond_order": 0.35}, {"atoms": "O11–H22", "length_ang": 1.162, "bond_order": 0.47}]}, {"point": "intermediate 3", "what": "an adduct", "molecules": "AlSiH₈O₇F + 3 H₂O", "free_energy_at_25_C_kJ_per_mol": {"ωB97M-V": 22.5, "PBE0-D3(BJ)": 21.2, "r²SCAN-D4": 12.3, "LC-ωPBE-D3(BJ)": 24.3, "ωB97M-V in C-PCM": 17.4}, "energy_without_thermal_terms_by_ωB97M-V_kJ_per_mol": -50.7, "centre": "Si6", "centre's_charge": 1.94, "centre's_neighbours": [{"atoms": "Si6–O5", "group": "OH(Al), which leaves", "length_ang": 1.717, "bond_order": 0.57, "charge": -0.88, "hydrogen_bonds_accepted": 0}, {"atoms": "Si6–O7", "group": "OH₂", "length_ang": 1.86, "bond_order": 0.42, "charge": -0.72, "hydrogen_bonds_accepted": 0, "angle_from_the_leaving_atom": 89}, {"atoms": "Si6–O8", "group": "OH", "length_ang": 1.657, "bond_order": 0.73, "charge": -0.91, "hydrogen_bonds_accepted": 0, "angle_from_the_leaving_atom": 118}, {"atoms": "Si6–O9", "group": "OH", "length_ang": 1.656, "bond_order": 0.73, "charge": -0.91, "hydrogen_bonds_accepted": 0, "angle_from_the_leaving_atom": 117}, {"atoms": "Si6–F10", "group": "F", "length_ang": 1.692, "bond_order": 0.53, "charge": -0.64, "hydrogen_bonds_accepted": 0, "angle_from_the_leaving_atom": 91}]}, {"point": "saddle 4", "what": "Between the two ends of its descents, H20 moves from O9 to O12 and H25 moves from O12 to O3.", "unstable_mode_per_cm": "518i", "that_mode_mostly_changes": ["O12–H20", "O9–H20"], "free_energy_at_25_C_kJ_per_mol": {"ωB97M-V": 23.4, "PBE0-D3(BJ)": 20.6, "r²SCAN-D4": 10.9, "LC-ωPBE-D3(BJ)": 22.9, "ωB97M-V in C-PCM": 19.2}, "energy_without_thermal_terms_by_ωB97M-V_kJ_per_mol": -36.3, "centre": "Si6", "centre's_charge": 1.93, "centre's_neighbours": [{"atoms": "Si6–O5", "group": "OH(Al), which leaves", "length_ang": 1.827, "bond_order": 0.44, "charge": -0.88, "hydrogen_bonds_accepted": 0}, {"atoms": "Si6–O7", "group": "OH", "length_ang": 1.653, "bond_order": 0.74, "charge": -0.93, "hydrogen_bonds_accepted": 0, "angle_from_the_leaving_atom": 92}, {"atoms": "Si6–O8", "group": "OH", "length_ang": 1.669, "bond_order": 0.71, "charge": -0.92, "hydrogen_bonds_accepted": 0, "angle_from_the_leaving_atom": 87}, {"atoms": "Si6–O9", "group": "OH₂", "length_ang": 1.711, "bond_order": 0.59, "charge": -0.79, "hydrogen_bonds_accepted": 0, "angle_from_the_leaving_atom": 88}, {"atoms": "Si6–F10", "group": "F", "length_ang": 1.704, "bond_order": 0.51, "charge": -0.65, "hydrogen_bonds_accepted": 0, "angle_from_the_leaving_atom": 176}], "other_changing_bonds": [{"atoms": "O3–H25", "length_ang": 1.524, "bond_order": 0.18}, {"atoms": "O9–H20", "length_ang": 1.204, "bond_order": 0.41}, {"atoms": "O12–H20", "length_ang": 1.206, "bond_order": 0.42}, {"atoms": "O12–H25", "length_ang": 1.03, "bond_order": 0.65}]}, {"point": "intermediate 4", "what": "an adduct", "molecules": "AlSiH₈O₇F + 3 H₂O", "free_energy_at_25_C_kJ_per_mol": {"ωB97M-V": 5.7, "PBE0-D3(BJ)": 8.4, "r²SCAN-D4": 0.4, "LC-ωPBE-D3(BJ)": 9.2, "ωB97M-V in C-PCM": 1.8}, "energy_without_thermal_terms_by_ωB97M-V_kJ_per_mol": -71.6, "centre": "Si6", "centre's_charge": 1.93, "centre's_neighbours": [{"atoms": "Si6–O5", "group": "OH(Al), which leaves", "length_ang": 1.812, "bond_order": 0.44, "charge": -0.89, "hydrogen_bonds_accepted": 0}, {"atoms": "Si6–O7", "group": "OH", "length_ang": 1.668, "bond_order": 0.71, "charge": -0.92, "hydrogen_bonds_accepted": 0, "angle_from_the_leaving_atom": 89}, {"atoms": "Si6–O8", "group": "OH", "length_ang": 1.674, "bond_order": 0.68, "charge": -0.88, "hydrogen_bonds_accepted": 0, "angle_from_the_leaving_atom": 85}, {"atoms": "Si6–O9", "group": "OH", "length_ang": 1.684, "bond_order": 0.67, "charge": -0.89, "hydrogen_bonds_accepted": 1, "angle_from_the_leaving_atom": 89}, {"atoms": "Si6–F10", "group": "F", "length_ang": 1.717, "bond_order": 0.51, "charge": -0.65, "hydrogen_bonds_accepted": 0, "angle_from_the_leaving_atom": 177}]}, {"point": "saddle 5", "what": "Between the two ends of its descents, Si6–O5 breaks.", "unstable_mode_per_cm": "142i", "that_mode_mostly_changes": ["O5–Si6"], "free_energy_at_25_C_kJ_per_mol": {"ωB97M-V": 12.8, "PBE0-D3(BJ)": 11.4, "r²SCAN-D4": 6.3, "LC-ωPBE-D3(BJ)": 17.2, "ωB97M-V in C-PCM": 4.7}, "energy_without_thermal_terms_by_ωB97M-V_kJ_per_mol": -54.9, "centre": "Si6", "centre's_charge": 1.95, "centre's_neighbours": [{"atoms": "Si6–O5", "group": "OH(Al), which leaves", "length_ang": 2.279, "bond_order": 0.21, "charge": -0.91, "hydrogen_bonds_accepted": 0}, {"atoms": "Si6–O7", "group": "OH", "length_ang": 1.646, "bond_order": 0.74, "charge": -0.91, "hydrogen_bonds_accepted": 0, "angle_from_the_leaving_atom": 82}, {"atoms": "Si6–O8", "group": "OH", "length_ang": 1.625, "bond_order": 0.79, "charge": -0.93, "hydrogen_bonds_accepted": 0, "angle_from_the_leaving_atom": 87}, {"atoms": "Si6–O9", "group": "OH", "length_ang": 1.664, "bond_order": 0.69, "charge": -0.88, "hydrogen_bonds_accepted": 1, "angle_from_the_leaving_atom": 80}, {"atoms": "Si6–F10", "group": "F", "length_ang": 1.65, "bond_order": 0.56, "charge": -0.62, "hydrogen_bonds_accepted": 0, "angle_from_the_leaving_atom": 176}]}, {"point": "the products' complex", "molecules": "AlH₅O₄ + SiH₃O₃F + 3 H₂O", "free_energy_at_25_C_kJ_per_mol": {"ωB97M-V": -6.6, "PBE0-D3(BJ)": -15.7, "r²SCAN-D4": -19.6, "LC-ωPBE-D3(BJ)": -3.9, "ωB97M-V in C-PCM": -8.1}, "energy_without_thermal_terms_by_ωB97M-V_kJ_per_mol": -77.0, "centre": "Si6", "centre's_charge": 1.99, "centre's_neighbours": [{"atoms": "Si6–O5", "group": "OH₂(Al), which leaves", "length_ang": 4.707, "bond_order": 0, "charge": -0.75, "hydrogen_bonds_accepted": 0}, {"atoms": "Si6–O7", "group": "OH", "length_ang": 1.62, "bond_order": 0.79, "charge": -0.94, "hydrogen_bonds_accepted": 0}, {"atoms": "Si6–O8", "group": "OH", "length_ang": 1.623, "bond_order": 0.78, "charge": -0.94, "hydrogen_bonds_accepted": 0}, {"atoms": "Si6–O9", "group": "OH", "length_ang": 1.627, "bond_order": 0.76, "charge": -0.92, "hydrogen_bonds_accepted": 1}, {"atoms": "Si6–F10", "group": "F", "length_ang": 1.612, "bond_order": 0.61, "charge": -0.59, "hydrogen_bonds_accepted": 0}]}], "barrier": {"at_25_C_kJ_per_mol": {"ωB97M-V": 44.0, "PBE0-D3(BJ)": 54.0, "r²SCAN-D4": 41.4, "LC-ωPBE-D3(BJ)": 45.9, "ωB97M-V in C-PCM": 52.6}, "range_over_the_methods_kJ_per_mol": 12.6, "that_range_as_percent_of_ωB97M-V's_barrier": 29, "by_ωB97M-V_it_runs": "from the reactants' complex to saddle 3", "its_parts_by_ωB97M-V_kJ_per_mol": {"energy_in_a_vacuum": -40.6, "the_continuum": 70.3, "zero_point_energy": 3.3, "thermal_enthalpy": -6.4, "minus_T_times_entropy": 17.4}, "the_same_rise_by_the_structures'_B3LYP-D4_kJ_per_mol": 64.3}, "rates": [{"celsius": 25, "barrier_by_ωB97M-V_kJ_per_mol": 44.0, "log10_of_the_rate_per_second_with_1_mol_per_L_of_etchant": {"ωB97M-V": 5.1, "PBE0-D3(BJ)": 3.3, "r²SCAN-D4": 5.5, "LC-ωPBE-D3(BJ)": 4.7, "ωB97M-V in C-PCM": 3.6}}, {"celsius": 80, "barrier_by_ωB97M-V_kJ_per_mol": 46.7, "log10_of_the_rate_per_second_with_1_mol_per_L_of_etchant": {"ωB97M-V": 6.0, "PBE0-D3(BJ)": 4.4, "r²SCAN-D4": 6.2, "LC-ωPBE-D3(BJ)": 5.6, "ωB97M-V in C-PCM": 4.7}}], "net_reaction": {"about": "That bond's reaction with the neutral reagent, between separate molecules in the continuum with no explicit water, each at 1 mol/L but for water, which is pure. Against eight measured equilibria, ωB97M-V's net reactions are 28 kJ/mol (109%) too favourable for the four in which HF replaces a borate's OH, and 6 (47%) off on average for the rest. Against the NBS tables (Wagman et al., J. Phys. Chem. Ref. Data 11, Suppl. 2, 1982), ωB97M-V in SMD hydrates a lone HF 14 kJ/mol (43%) too weakly, and a water 4 kJ/mol (16%) too strongly, which by itself makes the side with HF too high.", "smiles": "F + [OH][Al]([OH])(<-[OH2])[O][Si](O)(O)O >> O[Si](O)(O)F + [OH][Al]([OH])([OH])<-[OH2]", "free_energy_at_25_C_kJ_per_mol": {"ωB97M-V": -18.2, "PBE0-D3(BJ)": -14.5, "r²SCAN-D4": -18.6, "LC-ωPBE-D3(BJ)": -15.2, "CCSD(T)": -17.7, "ωB97M-V in C-PCM": -8.9}, "energy_without_thermal_terms_by_ωB97M-V_kJ_per_mol": 1.9}, "other_saddles_or_held_points": {"about": "These are the structures' own B3LYP-D4 energies, with no thermal terms, above the reactants' complex. None is on the paths above.", "list": [{"between": ["the reactants' complex", "intermediate 2"], "is_a_saddle": true, "energy_kJ_per_mol": 48.1, "changing_bonds_ang": ["O–H 1.41", "Si–F 2.27", "O–H 1.08", "O–H 1.02"]}, {"between": ["intermediate 4", "a side reaction's product"], "is_a_saddle": true, "energy_kJ_per_mol": 70.2, "changing_bonds_ang": ["O–H 1.50", "Al–O 3.10", "O–H 1.51", "O–H 1.26", "O–H 1.04", "O–H 1.17", "O–H 1.04"]}]}, "starts_in_the_search": 9791, "series": ["Si(OH)₃ bound to a metal through O, in which what changes is the group that leaves", "Si(OH)₃–OAl(OH)₂(H₂O) with each etchant"], "structures_ang": {"the separate cluster": ["O 0.134 1.216 2.750", "Al 0.740 0.417 1.334", "O 2.472 0.324 1.316", "O 0.028 -1.332 1.302", "O 0.112 0.955 -0.204", "Si -0.574 0.390 -1.535", "O 0.335 0.539 -2.889", "O -0.872 -1.205 -1.175", "O -1.940 1.174 -1.977", "H -0.822 1.285 2.871", "H 2.945 0.291 2.158", "H -0.344 -1.583 0.410", "H 0.518 -2.089 1.665", "H 1.223 0.153 -2.888", "H -1.303 -1.795 -1.811", "H -2.653 1.261 -1.327"], "the reactants' complex": ["O -1.597 -0.546 -1.114", "Al -0.739 0.429 0.099", "O -1.381 2.042 0.263", "O 0.973 0.722 -0.434", "O -0.637 -0.539 1.520", "Si -0.271 -1.896 2.295", "O 1.338 -2.207 2.233", "O -0.558 -1.818 3.914", "O -1.163 -3.153 1.723", "F -1.958 -2.868 -0.853", "O 1.532 2.475 -2.226", "O 2.698 -1.227 0.014", "O -0.523 4.000 -1.384", "H -1.807 -1.823 -1.005", "H -2.316 2.145 0.486", "H 1.670 0.014 -0.321", "H 1.230 1.375 -1.177", "H 1.836 -1.887 1.448", "H -1.480 -1.864 4.206", "H -1.462 -3.107 0.787", "H -1.822 -0.190 -1.985", "H 1.378 2.155 -3.128", "H 0.785 3.107 -2.035", "H 3.607 -0.944 0.209", "H 2.780 -1.865 -0.714", "H -0.898 3.302 -0.780", "H -1.216 4.167 -2.041"], "saddle 1": ["O -2.182 -0.018 0.246", "Al -1.088 0.089 -1.287", "O -1.849 0.025 -2.865", "O -0.887 -1.858 -1.181", "O 0.596 0.290 -0.889", "Si 1.607 0.911 0.205", "O 2.955 1.760 -0.280", "O 1.044 1.124 1.778", "O 2.449 -0.550 0.552", "F 0.677 2.723 -0.079", "O -0.852 -0.859 2.270", "O 0.741 -2.571 0.755", "O -1.411 2.032 -1.241", "H 1.159 -3.444 0.782", "H -1.900 -0.840 -3.292", "H -1.684 -2.411 -1.187", "H -0.280 -2.210 -0.459", "H 2.744 2.679 -0.503", "H 0.580 1.969 1.881", "H 3.129 -0.483 1.238", "H -0.594 2.453 -0.803", "H -1.719 -0.393 1.087", "H -0.163 -0.152 2.251", "H 1.475 -1.892 0.694", "H -0.379 -1.643 1.914", "H -2.629 0.803 0.511", "H -1.542 2.463 -2.100"], "intermediate 1": ["O -2.564 0.527 -0.154", "Al -1.029 -0.055 -1.226", "O -1.871 0.230 -2.742", "O -1.165 -1.763 -0.437", "O 0.009 1.013 -0.326", "Si 1.457 1.053 0.418", "O 1.964 -0.273 1.357", "O 2.395 2.445 0.386", "O 2.311 0.389 -0.984", "F 0.681 1.698 1.935", "O 0.478 -0.816 -2.237", "O -1.842 0.945 2.325", "O 1.050 -2.665 0.488", "H -3.416 0.067 -0.220", "H -2.746 0.633 -2.689", "H -1.824 -1.878 0.266", "H -0.290 -2.186 -0.104", "H 1.702 -0.198 2.286", "H 2.185 3.053 1.109", "H 3.196 0.040 -0.813", "H 1.637 -3.006 -0.204", "H 1.335 -0.404 -1.852", "H 0.466 -0.647 -3.191", "H -0.913 1.263 2.207", "H -2.308 1.666 2.776", "H -2.367 0.688 0.824", "H 1.471 -1.820 0.803"], "saddle 2": ["O -1.240 0.517 -1.636", "Al 0.329 -0.449 -1.675", "O 0.997 -0.099 -3.234", "O -0.201 -2.146 -1.455", "O 1.242 -0.054 -0.277", "Si 1.154 0.560 1.231", "O -0.356 1.014 1.868", "O 2.547 0.836 2.123", "O 0.976 -1.049 1.963", "F 1.295 2.252 0.595", "O -0.525 -2.729 0.864", "O -0.577 2.993 -1.177", "O -2.449 -0.190 0.578", "H -1.817 0.244 -0.847", "H 1.890 -0.404 -3.441", "H -0.831 -2.553 -2.068", "H -0.392 -2.511 -0.282", "H -0.559 1.951 1.732", "H 2.908 1.724 1.991", "H 0.862 -1.039 2.924", "H -2.339 -1.150 0.674", "H -0.202 -3.623 1.062", "H 0.104 -2.045 1.363", "H -0.178 3.433 -1.944", "H 0.170 2.809 -0.558", "H -1.069 1.512 -1.528", "H -1.742 0.198 1.153"], "intermediate 2": ["O -1.974 0.153 -0.482", "Al -0.670 -0.436 -1.669", "O -1.001 0.293 -3.212", "O -0.696 -2.190 -1.566", "O 0.841 0.121 -1.041", "Si 1.578 0.896 0.162", "O 0.828 1.014 1.659", "O 3.191 1.269 0.061", "O 2.222 -0.855 0.797", "F 1.073 2.484 -0.291", "O 0.340 -2.702 0.815", "O -1.327 -0.745 1.893", "O -1.694 2.768 -0.377", "H -1.837 -0.212 0.455", "H -1.771 -0.003 -3.714", "H -1.492 -2.668 -1.835", "H -0.058 -2.661 -0.104", "H 0.427 1.881 1.824", "H 3.365 2.190 -0.182", "H 2.674 -0.854 1.657", "H -1.991 3.199 0.439", "H 0.591 -3.624 0.978", "H 1.529 -1.587 0.830", "H -0.580 -0.109 1.981", "H -0.867 -1.583 1.665", "H -1.986 1.157 -0.396", "H -0.715 2.806 -0.347"], "saddle 3": ["O -0.226 -1.218 -1.917", "Al 0.557 0.217 -1.266", "O -0.130 1.749 -1.821", "O 2.296 0.090 -1.477", "O 0.092 0.216 0.477", "Si -1.063 1.025 1.381", "O -2.094 1.354 -0.181", "O -2.394 0.175 1.900", "O -0.944 2.680 1.482", "F -0.211 0.764 2.833", "O 1.466 -1.331 1.744", "O 3.387 -1.741 0.100", "O -2.845 -0.880 -1.353", "H -1.501 1.708 -0.915", "H -0.231 1.907 -2.770", "H 2.817 0.904 -1.433", "H 1.808 -0.901 2.545", "H -2.500 0.515 -0.568", "H 3.047 -1.082 -0.575", "H -0.408 2.988 2.228", "H -2.291 -0.214 2.780", "H 0.809 -0.567 1.164", "H 2.268 -1.556 1.144", "H -0.010 -1.497 -2.816", "H 3.348 -2.608 -0.333", "H -1.912 -1.121 -1.609", "H -3.134 -1.576 -0.743"], "intermediate 3": ["O -0.220 -1.216 -1.906", "Al 0.572 0.221 -1.292", "O -0.137 1.755 -1.794", "O 2.306 0.100 -1.452", "O 0.078 0.235 0.485", "Si -1.128 1.055 1.390", "O -2.086 1.332 -0.179", "O -2.440 0.179 1.897", "O -1.001 2.704 1.476", "F -0.262 0.791 2.820", "O 1.546 -1.344 1.817", "O 3.465 -1.837 0.002", "O -2.839 -0.870 -1.345", "H -1.489 1.698 -0.911", "H -0.246 1.947 -2.735", "H 2.832 0.908 -1.375", "H 1.951 -0.928 2.593", "H -2.494 0.488 -0.574", "H 3.085 -1.154 -0.614", "H -0.473 3.025 2.222", "H -2.343 -0.212 2.778", "H 0.694 -0.370 1.070", "H 2.300 -1.596 1.215", "H 0.011 -1.539 -2.787", "H 3.367 -2.684 -0.459", "H -1.910 -1.124 -1.603", "H -3.139 -1.565 -0.740"], "saddle 4": ["O 0.857 -2.940 -0.441", "Al 0.116 -1.980 0.823", "O -1.639 -1.991 0.642", "O 0.652 -2.204 2.475", "O 0.651 -0.270 0.499", "Si 1.051 0.714 -0.987", "O 1.333 -0.639 -1.894", "O 2.218 1.476 -0.067", "O -0.546 1.325 -0.931", "F 1.362 1.714 -2.330", "O 0.997 0.438 3.078", "O -2.454 0.384 0.199", "O -1.442 3.035 -2.748", "H 1.689 -3.393 -0.246", "H -2.055 -2.668 0.091", "H -0.844 1.963 -1.644", "H 0.212 -2.863 3.028", "H 1.252 -1.517 -1.452", "H 2.674 2.191 -0.534", "H -1.487 0.866 -0.336", "H 0.933 -0.546 3.141", "H 1.911 0.651 3.321", "H 0.820 0.209 1.354", "H -2.590 0.819 1.057", "H -2.201 -0.595 0.397", "H -1.071 2.875 -3.631", "H -2.401 2.944 -2.864"], "intermediate 4": ["O 2.379 0.848 -0.650", "Al 1.056 -0.052 -1.369", "O 1.582 -0.990 -2.724", "O -0.140 1.273 -1.872", "O 0.322 -0.870 0.048", "Si -1.310 -1.659 0.025", "O -0.667 -2.963 0.843", "O -1.182 -1.512 -1.638", "O -1.910 -0.376 0.935", "F -2.862 -2.385 -0.087", "O 1.262 -0.294 2.442", "O -1.091 2.163 0.292", "O 1.422 2.236 1.432", "H 3.004 1.293 -1.238", "H 0.932 -1.587 -3.119", "H -1.431 1.295 0.623", "H -0.854 1.022 -2.481", "H -1.314 -3.654 1.046", "H -1.955 -1.783 -2.152", "H -2.851 -0.453 1.150", "H 1.333 0.680 2.301", "H 0.574 -0.408 3.116", "H 0.697 -0.691 0.962", "H -0.253 2.312 0.791", "H -0.582 1.726 -1.038", "H 1.956 2.992 1.717", "H 1.885 1.837 0.642"], "saddle 5": ["O -0.429 2.374 -0.630", "Al -0.730 0.863 0.198", "O -2.048 0.801 1.337", "O -1.106 -0.454 -0.997", "O 0.887 0.537 0.841", "Si 2.957 1.120 0.090", "O 3.162 1.533 1.671", "O 2.196 2.137 -0.924", "O 2.963 -0.498 -0.300", "F 4.504 1.462 -0.373", "O -3.733 -1.236 1.767", "O -3.066 -2.111 -0.694", "O 1.028 -1.588 -1.919", "H -0.995 2.663 -1.358", "H -2.160 1.535 1.956", "H -0.303 -0.925 -1.408", "H -1.867 -1.122 -0.881", "H 2.355 1.471 2.202", "H 1.211 2.277 -0.870", "H 3.827 -0.836 -0.584", "H 0.983 -0.290 1.335", "H -3.100 -0.471 1.681", "H -3.389 -1.772 2.498", "H -2.759 -3.031 -0.682", "H -3.367 -1.917 0.234", "H 1.747 -1.199 -1.364", "H 1.234 -1.324 -2.829"], "the products' complex": ["O 0.451 -0.843 2.415", "Al -0.052 -1.953 1.150", "O -0.188 -3.644 1.502", "O 1.015 -1.686 -0.230", "O -1.704 -1.306 0.648", "Si 1.719 1.911 0.344", "O 2.427 0.565 -0.213", "O 1.072 2.871 -0.793", "O 0.629 1.594 1.509", "F 2.912 2.810 0.950", "O -0.257 -0.789 -2.484", "O -1.975 1.202 0.536", "O -1.056 1.724 -1.983", "H -0.008 -0.871 3.267", "H -0.722 -3.931 2.255", "H -1.144 1.485 0.981", "H 1.601 -2.413 -0.486", "H 1.912 -0.295 -0.222", "H 0.288 2.521 -1.293", "H 0.611 0.673 1.929", "H 0.212 -1.126 -1.679", "H 0.391 -0.859 -3.202", "H -2.191 -1.735 -0.074", "H -1.853 -0.272 0.582", "H -1.818 1.447 -0.408", "H -1.503 2.113 -2.749", "H -0.770 0.807 -2.252"]}, "run_times": ["search by a learned potential (OrbMol-v2) plus a model of solvation (27 atoms): 645 s on 32 vCPUs (AMD EPYC).", "convergence of saddles, with the descents to their ends, by B3LYP-D4 in C-PCM water, in PySCF, 12 runs (27 atoms): 361 to 2,083 s each on 8 vCPUs (AMD EPYC, Intel Xeon).", "relaxation of the lowest candidates by B3LYP-D4 in C-PCM water, in PySCF, 8 runs (16 to 27 atoms): 144 to 535 s each on 8 vCPUs (AMD EPYC, Intel Xeon).", "search by a learned potential (OrbMol-v2) plus a model of solvation, 5 runs (11 to 27 atoms): 125 to 2,808 s each on 16 vCPUs (AMD EPYC).", "vibrations by B3LYP-D4 in C-PCM water, in PySCF, 11 runs (27 atoms): 458 to 820 s each on 32 vCPUs (AMD EPYC, Intel Xeon).", "def2-TZVPD single points in PySCF, in four functionals in SMD water, and in ωB97M-V also in C-PCM and a vacuum, 15 runs (27 atoms): 520 to 705 s each on 8 vCPUs (AMD EPYC, Intel Xeon).", "vibrations by B3LYP-D4 in C-PCM water, in PySCF (16 atoms): 237 s on 16 vCPUs (AMD EPYC).", "relaxation of the lowest candidates by B3LYP-D4 in C-PCM water, in PySCF, 8 runs (2 to 11 atoms): 12 to 145 s each on 4 vCPUs (AMD EPYC, Intel Xeon).", "vibrations by B3LYP-D4 in C-PCM water, in PySCF, 5 runs (2 to 11 atoms): 7 to 184 s each on 4 vCPUs (AMD EPYC, Intel Xeon).", "def2-TZVPD single points in PySCF, in four functionals in SMD water, and in ωB97M-V also in C-PCM and a vacuum, 6 runs (2 to 16 atoms): 11 to 324 s each on 4 vCPUs (AMD EPYC, Intel Xeon).", "search by a learned potential (OrbMol-v2) plus a model of solvation, 3 runs (2 to 10 atoms): 11 to 229 s each on 4 vCPUs (AMD EPYC)."]}